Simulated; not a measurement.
{"formula": "RhPd2In4", "space_group": "I4/mmm", "property": "plasma frequency and Fermi velocity", "method": {"name": "r²SCAN", "program": "The DFT code and BoltzTraP2 26.3.1", "known_error": "In our tests on 28 metals, its plasma frequencies missed the measured ones by 13% in the median and were mostly too high, most of all in the magnets Fe and FeSn, at 1.7 and 2.6 times the measured."}, "notes": ["BoltzTraP2 interpolated the bands from 351 irreducible k-points. The sums over the Fermi surface are at 300 K, without spin–orbit coupling. The plasma frequency is Drude's, unscreened. All electrons are taken to have one mean free path λ, which isn't calculated. Correlations that make electrons heavier are left out."], "structure": {"cell": {"a": 6.383, "c": 6.554}, "sites": [["Rh", "2a", 0, 0, 0], ["Pd", "4c", 0, 0.5, 0], ["In", "8f", 0.25, 0.25, 0.25]], "relaxed_in": "r²SCAN", "starting_structure": "a calculated one from the Alexandria database"}, "values": {"plasma_frequency_eV": 6.12, "rms_fermi_velocity_1e5_m_per_s": 7.36, "resistivity_times_mean_free_path_1e-16_ohm_m2": 10.4, "lowest_plasma_frequency_eV": 5.92, "highest_plasma_frequency_eV": 6.5, "resistivity_times_mean_free_path_along_best_axis_1e-16_ohm_m2": 9.79, "resistivity_times_mean_free_path_along_worst_axis_1e-16_ohm_m2": 10.8}, "ground_state": {"method": "r²SCAN", "program": "dft", "energy_above_hull_meV_per_atom": 69, "magnetic_order": "none"}, "notes_on_the_results": {"notes": ["The plasma frequency is 5.92 eV in the ab plane and 6.50 along c, with a root mean square of 6.12. On their own k-mesh, these sums have 0.51 states per eV and atom at the Fermi level.", "The resistivity times λ is 10.8 × 10⁻¹⁶ Ω m² in the ab plane and 9.79 along c, with a harmonic mean of 10.4."]}, "run_times": {"this_property": ["r²SCAN single point with band energies, 2 runs (7 atoms, 7×7×7 k-mesh): 14 s (bands at 60 k-points) and 20 s (bands at 150 k-points) on 4 vCPUs (AMD EPYC).", "r²SCAN single point with band energies, 3 runs (7 atoms, 7×7×7 k-mesh): from 7 s (bands at 351 k-points) to 13 s (bands at 320 k-points) on 16 vCPUs (AMD EPYC), summing to 32 s.", "BoltzTraP2, band interpolation and Boltzmann transport, 3 runs (7 atoms, 3 bands): from 11 s (60 irreducible k-points) to 12 s (351 irreducible k-points) on 4 vCPUs (AMD EPYC), summing to 34 s.", "Together these used 13 vCPU-minutes."]}}